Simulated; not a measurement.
{"formula": "Sc2O3", "space_group": "Ia-3", "property": "the gap and the moments in a hybrid functional", "method": {"name": "a hybrid functional, starting from the crystal as relaxed in r²SCAN", "program": "dft", "settings": {"hybrid": "r2SCAN0"}, "run_in": "r²SCAN0", "as_run": ["The DFT code calculated the crystal as relaxed in r²SCAN, with no atom moved, in r²SCAN0, which has 25% exact exchange at every range, with the rest of exchange and correlation from r²SCAN."], "in_general": "Bands and any moments are made self-consistent in the hybrid from the ground state's magnetic order, with atoms held and without spin–orbit coupling. The less a crystal screens, the more exact exchange it needs. In our tests against 125 nonmagnetic solids' measured gaps, HSE06 was mostly nearer where PBE0 gave under 5 eV, which averaged 0.5 too wide. PBE0 was nearer above. Beyond 6.5 eV both fell short. The DFT code gives the levels and the moments, and our own scripts find the band edges among them."}, "notes": ["The DFT code calculated the crystal as relaxed in r²SCAN, with no atom moved, in r²SCAN0, which has 25% exact exchange at every range, with the rest of exchange and correlation from r²SCAN."], "values": {"band_gap_by_r²SCAN0_in_eV": 6.84}, "structure": {"cell": {"a": 9.836}, "sites": [["Sc", "8a", 0, 0, 0], ["Sc", "24d", 0.2859, 0, 0.25], ["O", "48e", 0.0955, 0.1415, 0.6311]], "relaxed_in": "r²SCAN", "starting_structure": "a measured one from the Crystallography Open Database"}, "notes_on_the_results": {"notes": ["Band gap (r²SCAN0): 6.84 eV, direct, at Γ. r²SCAN's own gap is 4.44 eV, and direct."]}, "run_times": {"this_calculation": ["r²SCAN0 single point with band energies (40 atoms, 3×3×3 k-mesh, bands at 3 k-points): 2.6 min on 16 vCPUs (Intel Xeon)."]}}